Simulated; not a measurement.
{"formula": "LaBi2O4Br", "space_group": "P4/mmm", "property": "electric field gradients and quadrupole couplings", "method": {"name": "r²SCAN", "program": "dft", "known_error": "In our tests on 74 crystals, 83 quadrupole couplings of various elements lay typically 10% from the measured ones, and within 25% four times in five, though small ones can be far off."}, "notes": ["The gradients are for atoms at rest. Vzz is the tensor's principal value of largest size. A coupling is the size of eQVzz/h, for the isotope's tabulated quadrupole moment Q (Stone, IAEA, INDC(NDS)-0833, 2021, and for Bi arXiv:2503.19488). The gradients are calculated with harder PAW data than usual, which can change the gradients at elements other than Bi by about a tenth.", "Spin–orbit coupling is left out, which can move the gradients at and beside Bi. In our tests it moved some heavy elements' by next to nothing, and Bi's in Bi₂Se₃ by over half.", "The remaining notes are on the crystal's structure and ground state.", "The gap in r²SCAN is typically 20 to 30% too narrow, by our tests.", "With spin–orbit coupling a gap in r²SCAN is usually too narrow, so it needn't be nearer the real one than the gap without."], "caution": "Some of these results are doubtful; see the notes after them.", "structure": {"cell": {"a": 3.974, "c": 9.403}, "sites": [["La", "1a", 0, 0, 0], ["Bi", "2h", 0.5, 0.5, 0.274], ["O", "4i", 0, 0.5, 0.1612], ["Br", "1b", 0, 0, 0.5]], "relaxed_in": "r²SCAN", "starting_structure": "a calculated one, made by putting other elements into a structure from the Materials Project or the Crystallography Open Database and relaxing it with the learned potential PET-OMat"}, "values": {"sites": {"La": {"Vzz_1e21_V_per_m2": -12.1, "asymmetry": 0.0, "isotope": "139La", "quadrupole_coupling_size_MHz": 60.1, "highest_NQR_line_MHz": 12.9}, "Bi": {"Vzz_1e21_V_per_m2": -17.7, "asymmetry": 0.0, "Vzz_axis": "along c", "isotope": "209Bi", "quadrupole_coupling_size_MHz": 181, "highest_NQR_line_MHz": 30.2}, "O": {"Vzz_1e21_V_per_m2": 7.87, "asymmetry": 0.84, "isotope": "17O", "quadrupole_coupling_size_MHz": 4.87, "highest_NQR_line_MHz": 1.32}, "Br": {"Vzz_1e21_V_per_m2": 0.57, "asymmetry": 0.0, "isotope": "79Br", "quadrupole_coupling_size_MHz": 4.26, "highest_NQR_line_MHz": 2.13}}}, "ground_state": {"method": "r²SCAN", "program": "dft", "energy_above_hull_meV_per_atom": 0, "magnetic_order": "none"}, "notes_on_the_results": {"notes": ["By Löwdin's projections, Bi's p orbital along the axis of Vzz holds 0.66 electrons, and the two across it 0.54 each on average. These counts move charge from anions to cations, so they compare only between sites with like neighbours, and to about 0.03 electron. In our tests an imbalance of under 0.2 electron followed the gradient poorly.", "Where the asymmetry is near 1, Vzz's sign and axis say little."]}, "run_times": {"this_property": ["r²SCAN single point with electric field gradients (8 atoms, 256 k-points, 800 eV cutoff): 14 s on 4 vCPUs (AMD EPYC).", "r²SCAN single point (8 atoms, 256 k-points): 7 s on 4 vCPUs (AMD EPYC).", "Together these used 84 vCPU-seconds."]}}